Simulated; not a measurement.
{"series": "Ions by the loss of F from GaFₙ, in the gas", "what_changes": "the number of F ligands, n", "about": "These values are gathered from the members' own records, and the series may have further members that aren't given here. A pair of members is compared in the methods that have both. The methods disagree on it if two put it in opposite orders, each by more than any stated margin, and it's otherwise too close to tell if one is within that margin. Signs are counted likewise. A percentage is null where the mean size is within the margin. Agreement between methods doesn't show that they're right.", "quantities": [{"quantity": "the threshold at 0 K of dissociative attachment, with the electron on what is lost, in eV", "methods_and_checks": ["A threshold is the least energy that an electron has to bring for the parts at rest, with no barrier or resonance calculated, and a negative one means that the step gives out energy. Single points in PySCF, in a triple-zeta basis with diffuse functions (quadruple zeta for CCSD(T)), on ωB97X-D3(BJ) structures, with a shared spin–orbit shift and, unless the value is vertical, zero-point energy. A member may never have been made. Each ion has the lowest form that any start reached. Other isomers weren't searched for, and may lie lower. Thresholds of attachment aren't checked against measurements."], "members": [{"member": "e⁻ + GaF → Ga + F⁻", "ωB97M-V": 2.63, "PBE0-D3(BJ)": 2.61, "r²SCAN-D4": 2.7, "B2GP-PLYP-D3(BJ)": 2.63, "CCSD(T)": 2.65}, {"member": "e⁻ + GaF2 → GaF + F⁻", "ωB97M-V": -0.52, "PBE0-D3(BJ)": -0.34, "r²SCAN-D4": -0.19, "B2GP-PLYP-D3(BJ)": -0.43, "CCSD(T)": -0.45}, {"member": "e⁻ + GaF3 → GaF2 + F⁻", "ωB97M-V": 1.74, "PBE0-D3(BJ)": 1.73, "r²SCAN-D4": 1.75, "B2GP-PLYP-D3(BJ)": 1.78, "CCSD(T)": 1.91}], "agreement": {"margin": 0.05, "all methods": {"on_each_member's_sign": {"agree": 3, "disagree": 0}, "on_each_pair's_order": {"agree": 3, "disagree": 0}}, "PBE0-D3(BJ) against ωB97M-V": {"on_each_member's_sign": {"agree": 3, "disagree": 0}, "on_each_pair's_order": {"agree": 3, "disagree": 0}, "mean_difference": 0.05, "mean_absolute_difference_as_percent_of_the_mean_size": 4.3, "mean_absolute_difference_in_changes_between_members_as_percent_of_their_mean_size": 6.3}, "r²SCAN-D4 against ωB97M-V": {"on_each_member's_sign": {"agree": 3, "disagree": 0}, "on_each_pair's_order": {"agree": 3, "disagree": 0}, "mean_difference": 0.137, "mean_absolute_difference_as_percent_of_the_mean_size": 8.4, "mean_absolute_difference_in_changes_between_members_as_percent_of_their_mean_size": 10.2}, "B2GP-PLYP-D3(BJ) against ωB97M-V": {"on_each_member's_sign": {"agree": 3, "disagree": 0}, "on_each_pair's_order": {"agree": 3, "disagree": 0}, "mean_difference": 0.0433, "mean_absolute_difference_as_percent_of_the_mean_size": 2.7, "mean_absolute_difference_in_changes_between_members_as_percent_of_their_mean_size": 2.9}, "CCSD(T) against ωB97M-V": {"on_each_member's_sign": {"agree": 3, "disagree": 0}, "on_each_pair's_order": {"agree": 3, "disagree": 0}, "mean_difference": 0.0867, "mean_absolute_difference_as_percent_of_the_mean_size": 5.3, "mean_absolute_difference_in_changes_between_members_as_percent_of_their_mean_size": 4.8}}}, {"quantity": "the threshold at 0 K of dissociative ionisation, in eV", "methods_and_checks": ["A threshold is the least energy that an electron has to bring for the parts at rest, with no barrier or resonance calculated, and a negative one means that the step gives out energy. Single points in PySCF, in a triple-zeta basis with diffuse functions (quadruple zeta for CCSD(T)), on ωB97X-D3(BJ) structures, with a shared spin–orbit shift and, unless the value is vertical, zero-point energy. A member may never have been made. Each ion has the lowest form that any start reached. Other isomers weren't searched for, and may lie lower. The check that follows covers only the members that are marked as within it. On 16 measured thresholds of dissociative ionisation (of halomethanes, three hydrides and three carbonyls), ωB97M-V is off by a mean of 0.25 eV (2.1%), which passes the limit of 3% that was set beforehand, as do its trends."], "members": [{"member": "e⁻ + GaF → Ga⁺ + F + 2 e⁻", "ωB97M-V": 11.88, "PBE0-D3(BJ)": 11.87, "r²SCAN-D4": 12.15, "B2GP-PLYP-D3(BJ)": 11.93, "CCSD(T)": 11.97}, {"member": "e⁻ + GaF2 → GaF⁺ + F + 2 e⁻", "ωB97M-V": 13.44, "PBE0-D3(BJ)": 13.37, "r²SCAN-D4": 13.58, "B2GP-PLYP-D3(BJ)": 13.44, "CCSD(T)": 13.51}, {"member": "e⁻ + GaF3 → GaF2⁺ + F + 2 e⁻", "ωB97M-V": 14.33, "PBE0-D3(BJ)": 14.25, "r²SCAN-D4": 14.42, "B2GP-PLYP-D3(BJ)": 14.37, "CCSD(T)": 14.48}], "agreement": {"margin": 0.05, "all methods": {"on_each_member's_sign": {"agree": 3, "disagree": 0}, "on_each_pair's_order": {"agree": 3, "disagree": 0}}, "PBE0-D3(BJ) against ωB97M-V": {"on_each_member's_sign": {"agree": 3, "disagree": 0}, "on_each_pair's_order": {"agree": 3, "disagree": 0}, "mean_difference": -0.0533, "mean_absolute_difference_as_percent_of_the_mean_size": 0.4, "mean_absolute_difference_in_changes_between_members_as_percent_of_their_mean_size": 2.9}, "r²SCAN-D4 against ωB97M-V": {"on_each_member's_sign": {"agree": 3, "disagree": 0}, "on_each_pair's_order": {"agree": 3, "disagree": 0}, "mean_difference": 0.167, "mean_absolute_difference_as_percent_of_the_mean_size": 1.3, "mean_absolute_difference_in_changes_between_members_as_percent_of_their_mean_size": 7.3}, "B2GP-PLYP-D3(BJ) against ωB97M-V": {"on_each_member's_sign": {"agree": 3, "disagree": 0}, "on_each_pair's_order": {"agree": 3, "disagree": 0}, "mean_difference": 0.03, "mean_absolute_difference_as_percent_of_the_mean_size": 0.2, "mean_absolute_difference_in_changes_between_members_as_percent_of_their_mean_size": 2.0}, "CCSD(T) against ωB97M-V": {"on_each_member's_sign": {"agree": 3, "disagree": 0}, "on_each_pair's_order": {"agree": 3, "disagree": 0}, "mean_difference": 0.103, "mean_absolute_difference_as_percent_of_the_mean_size": 0.8, "mean_absolute_difference_in_changes_between_members_as_percent_of_their_mean_size": 3.3}}}, {"quantity": "the threshold at 0 K of dissociative attachment, with the electron on what remains, in eV", "methods_and_checks": ["A threshold is the least energy that an electron has to bring for the parts at rest, with no barrier or resonance calculated, and a negative one means that the step gives out energy. Single points in PySCF, in a triple-zeta basis with diffuse functions (quadruple zeta for CCSD(T)), on ωB97X-D3(BJ) structures, with a shared spin–orbit shift and, unless the value is vertical, zero-point energy. A member may never have been made. Each ion has the lowest form that any start reached. Other isomers weren't searched for, and may lie lower. Thresholds of attachment aren't checked against measurements."], "members": [{"member": "e⁻ + GaF → Ga⁻ + F", "note": "One determinant may give only part of the spin–orbit lowering of the free Ga⁻, so thresholds that produce it may be too high.", "ωB97M-V": 5.79, "PBE0-D3(BJ)": 5.5, "r²SCAN-D4": 5.57, "B2GP-PLYP-D3(BJ)": 5.81, "CCSD(T)": 5.74}, {"member": "e⁻ + GaF3 → GaF2⁻ + F", "ωB97M-V": 2.14, "PBE0-D3(BJ)": 2.16, "r²SCAN-D4": 2.27, "B2GP-PLYP-D3(BJ)": 2.3, "CCSD(T)": 2.35}], "agreement": {"margin": 0.05, "all methods": {"on_each_member's_sign": {"agree": 2, "disagree": 0}, "on_each_pair's_order": {"agree": 1, "disagree": 0}}, "PBE0-D3(BJ) against ωB97M-V": {"on_each_member's_sign": {"agree": 2, "disagree": 0}, "on_each_pair's_order": {"agree": 1, "disagree": 0}, "mean_difference": -0.135, "mean_absolute_difference_as_percent_of_the_mean_size": 3.9, "mean_absolute_difference_in_changes_between_members_as_percent_of_their_mean_size": 8.5}, "r²SCAN-D4 against ωB97M-V": {"on_each_member's_sign": {"agree": 2, "disagree": 0}, "on_each_pair's_order": {"agree": 1, "disagree": 0}, "mean_difference": -0.045, "mean_absolute_difference_as_percent_of_the_mean_size": 4.4, "mean_absolute_difference_in_changes_between_members_as_percent_of_their_mean_size": 9.6}, "B2GP-PLYP-D3(BJ) against ωB97M-V": {"on_each_member's_sign": {"agree": 2, "disagree": 0}, "on_each_pair's_order": {"agree": 1, "disagree": 0}, "mean_difference": 0.09, "mean_absolute_difference_as_percent_of_the_mean_size": 2.3, "mean_absolute_difference_in_changes_between_members_as_percent_of_their_mean_size": 3.8}, "CCSD(T) against ωB97M-V": {"on_each_member's_sign": {"agree": 2, "disagree": 0}, "on_each_pair's_order": {"agree": 1, "disagree": 0}, "mean_difference": 0.08, "mean_absolute_difference_as_percent_of_the_mean_size": 3.3, "mean_absolute_difference_in_changes_between_members_as_percent_of_their_mean_size": 7.1}}}]}